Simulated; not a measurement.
{"formula": "Y4TiO4Se4", "space_group": "C2/m", "property": "surface energy and band edges", "of": {"face": "(0 0 1)", "terminations": ["Se, with Ti at 0.14 Å beneath it as cut", "O, with 2 Y at 0.91 Å beneath it as cut"]}, "method": {"name": "r²SCAN on a slab, with HSE06 for the band edges that are marked so", "program": "dft", "known_error": "In our tests on ten faces, ionisation energies were on average 0.4 eV off in HSE06 and 0.8 in r²SCAN, and up to 1.1 and 1.7 too low (MgO), and seven faces' affinities 0.3 and 0.4 eV off on average, and up to 0.9 and 1.2; the surface energy is untested."}, "notes": ["The band edges are the crystal's own, and leave out the face's states in the gap, which either side may hold.", "The cut breaks 10.3 Y–Se (3.06 to 3.25 Å) and 3.4 Ti–O (1.90 Å) bonds per nm², for the two new faces together.", "The slab's two sides differ, so its energy and stress are their means, and any pair of numbers is in the order of the terminations.", "The slab is bare and stoichiometric. A learned potential (PET-OMat) chose its cut and starting positions, from which r²SCAN relaxed it, with its middle held. A reconstruction may have been missed."], "values": {"mean_surface_energy_J_per_m2": 0.65, "ionisation_energy_eV": [6.18, 4.88], "electron_affinity_eV": [5.54, 4.24], "ionisation_energy_hse06_eV": [6.42, 5.15], "electron_affinity_hse06_eV": [5.23, 3.95], "filled_surface_states_above_valence_top_eV": 0.24, "mean_tensile_surface_stress_averaged_over_directions_N_per_m": 0.7, "outer_atoms_move_out_from_slab_middle_A": [{"Se": 0.12}, {"O": -0.05}]}, "structure": {"cell": {"a": 15.686, "b": 3.719, "c": 9.623, "beta": 117.78}, "sites": [["Y", "4i", 0.2227, 0, 0.3284], ["Y", "4i", 0.4745, 0, 0.6688], ["Ti", "2a", 0, 0, 0], ["O", "4i", 0.0519, 0, 0.2223], ["O", "4i", 0.3173, 0, 0.59], ["Se", "4i", 0.1162, 0, 0.6332], ["Se", "4i", 0.3774, 0, 0.9837]], "relaxed_in": "r²SCAN", "starting_structure": "a guess, made by putting other elements into another crystal's structure, and relaxing or resizing it with learned potentials", "slab": {"atoms": 39, "thickness_A": 25.5, "surface_cell": {"a": 3.72, "b": 8.06, "gamma": 103.3}}}, "ground_state": {"method": "r²SCAN", "program": "dft", "energy_above_hull_meV_per_atom": 0, "magnetic_order": "none"}, "notes_on_the_results": {"notes": ["The remaining notes are on the crystal's structure and ground state.", "At its size, the gap in r²SCAN is typically 20 to 40% too narrow, by our tests, and can be under half the real one."]}, "run_times": {"this_property": ["The learned potential PET-OMat, first guess at the structure, which DFT may not use (13 atoms): 9 s on 4 vCPUs (AMD EPYC).", "The learned potential PET-OMat, screening and relaxations of candidate slabs, 3 runs (at most 128 atoms): from 46 s (1 face) to 6.6 min (16 faces) on 16 vCPUs, summing to 8.2 min.", "r²SCAN relaxation in a fixed cell, 6 runs (cell with vacuum): from 35 s (39 atoms, 18 k-points, 5 steps) to 4.2 min (117 atoms, 6 k-points, 8 steps) on 16 vCPUs (Intel Xeon), summing to 10 min.", "r²SCAN single point, 9 runs: from 20 s (13 atoms, 114 k-points) to 71 s (78 atoms, 4 k-points, cell with vacuum) on 16 vCPUs, summing to 7.2 min.", "r²SCAN single point, 4 runs: from 26 s (13 atoms, 120 k-points) to 50 s (26 atoms, 10 k-points, cell with vacuum) on 4 vCPUs (Intel Xeon), summing to 2.6 min.", "r²SCAN single point with band energies, 3 runs (cell with vacuum): from 57 s (39 atoms, 24 k-points, bands at 24 k-points) to 5.2 min (117 atoms, 6 k-points, bands at 14 k-points) on 16 vCPUs (Intel Xeon), summing to 7.6 min.", "r²SCAN single point with band energies (13 atoms, 81 k-points, bands at 1 k-point): 20 s on 4 vCPUs (Intel Xeon).", "HSE06 single point with band energies (13 atoms, 81 k-points, bands at 5 k-points): 44 s on 16 vCPUs (Intel Xeon).", "HSE06 single point, 3 runs (cell with vacuum): from 61 s (26 atoms, 10 k-points) to 9.1 min (78 atoms, 4 k-points) on 16 vCPUs (Intel Xeon), summing to 12 min.", "Together these used 12 vCPU-hours.", "These runs were for 3 cuts of its faces together."]}}